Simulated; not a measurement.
{"formula": "Sr2ScWO6", "space_group": "R-3", "property": "pair of antisites", "of": {"defect": "two of Sc, Sr and W on each other's sites", "charge": 0}, "method": {"name": "r²SCAN+U (U = 3 eV on W) supercell, relaxed in a fixed cell", "program": "dft", "known_error": "It wasn't checked against measurement; in our tests larger cells changed it by up to 0.52 eV, and may change it by more where the two atoms aren't neighbours or leave their sites."}, "notes": ["Only the neutral defect was calculated, though in a crystal with a gap a charged one may cost less.", "The values leave out spin–orbit coupling.", "The remaining notes are on the crystal's structure and ground state.", "The gap in r²SCAN+U may be too narrow, but a U on Mo or W can also open a gap in a crystal that is really a metal.", "The magnetic orders were compared without spin–orbit coupling, which is strong on W, and can change which is lowest.", "r²SCAN+U can choose the wrong magnetic order, or give one to a crystal that really has none.", "A U can give moments to a compound with one d electron that really has none, as it does the metal SrVO₃, and VO₂, whose ions really pair.", "With a U, an order of the d orbitals can distort a crystal far more than it really does."], "caution": "The crystal's structure or ground state is in some doubt; see the notes after the results.", "values": {"energy_to_exchange_two_nearby_atoms_eV": null}, "structure": {"cell": {"a": 5.735, "c": 13.625}, "sites": [["Sr", "6c", 0, 0, 0.251], ["Sc", "3a", 0, 0, 0], ["W", "3b", 0, 0, 0.5], ["O", "18f", 0.0079, 0.4502, 0.2467]], "relaxed_in": "r²SCAN+U (U = 3 eV on W)", "starting_structure": "a calculated one, made by putting other elements into a structure from the Materials Project or the Crystallography Open Database and relaxing it with the learned potential PET-OMat"}, "ground_state": {"method": "r²SCAN+U", "program": "dft", "energy_above_hull_meV_per_atom": 0, "magnetic_order": "antiferromagnetic"}, "notes_on_the_results": {"notes": ["Its energy isn't settled. With both atoms back on their own sites, the supercell doesn't return to the crystal's state, but stays 0.20 eV above it. It changes how the orbitals are filled over 5.6 Å away, so the supercell has left the crystal's state. In a supercell of 80 atoms that repeats every 11.2 Å, the calculation gave 0.75 eV for the exchange of Sc–W (4.01 Å). Relaxed again without the swap, the supercell stays 0.20 eV above the undistorted crystal, so the swap is set against the undistorted one, with only 0.05 eV taken off for that. A lone swap's energy in this crystal may be very different, so nothing here counts as a value. A learned potential (PET-OMat) finds the crystal itself ready to distort, which may be its own error, so DFT started from the undistorted crystal. Other minima weren't looked for, and one may be lower.", "The remaining notes are on the crystal's structure and ground state.", "The crystal's relaxation began in space group I4/m with 10 atoms in the primitive cell, and didn't keep that symmetry.", "The lowest calculated mixture of competing phases rests on the fitted energy of W, with which that metal's compounds are usually off by 0.1 eV for each of its atoms, and seldom by over 0.3. Alloys and other metal-rich compounds of W are left out in r²SCAN+U, and one of them might lower the mixture."]}, "run_times": {"this_property": ["The learned potential PET-OMat, relaxations of a supercell with an antisite pair (80 atoms, 5 defect positions): 51 s on 16 vCPUs (Intel Xeon).", "r²SCAN+U relaxation in a fixed cell, 6 runs (80 atoms, 12 k-points, spin-polarised): from 3.9 min (13 steps) to 16 min (25 steps) on 16 vCPUs (AMD EPYC), summing to 60 min.", "r²SCAN+U single point, 13 runs (spin-polarised): from 13 s (20 atoms, 48 k-points) to 7.7 min (80 atoms, 48 k-points) on 16 vCPUs, summing to 26 min.", "Together these used 23 vCPU-hours.", "Its runs, timed or not, include those on the perfect crystal."]}}